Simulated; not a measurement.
{"material": "amorphous Nb₀.₈Ti₀.₂O₂.₄ on 4H-SiC", "family": "amorphous insulators on GaN and silicon carbide", "design": {"channel": "4H-SiC", "host": "Nb", "guest": "Ti", "share": 0.2, "nitrogen": 0}, "what": "one periodic stack of amorphous Nb₀.₈Ti₀.₂O₂.₄ and 4H-SiC(0001), with two interfaces", "formula": "Nb20Ti5C120H24O72Si120", "method": "Quenched from the melt with the learned potential PET-MAD, and partly relaxed in r²SCAN with the channel's inner planes held. The barriers use this stack's line-up, HSE06 edges for the channel, and dielectric-dependent PBE0 edges for the vibrating glass. The channel is two mirrored halves, whose backs are capped with hydrogen and face each other across a gap.", "check_against_measurements": {"summary": "Barriers for holes were compared with 18 photoemission values from three groups, mostly of simple oxides on GaN. A change of insulator within one group's values was 0.63 eV off, against 1.03 eV for predicting no change, but among the metal oxides alone it was hardly better than predicting no change. Barriers for electrons failed the same check (1.6 eV off, no better than no change), and oxynitrides, the interface's own dipole and the other properties are unchecked.", "properties": {"barrier for holes": {"bar": "missed, with an error in a change of 0.63 eV, where 0.5 was allowed and predicting no change gives 1.03", "least_change_taken_as_resolved": "0.65 eV"}}, "failed": {"barrier for electrons": "an error in a change of 1.63 eV, against a bar of 0.50 and 1.60 for predicting no change"}}, "known_limit": "Against 12 measured cases on GaN and SiC, ten of this method's conduction edges were within about 0.8 eV, as often high as low. MgO's was about 3 eV too low, and that of an oxide of Al and Ti 1.5 eV too high. So a change in the barrier for electrons between insulators was no better than predicting none.", "caveats": ["By our own rule, a cell is partly crystallised if its cations' strongest Bragg peak is over half a perfect crystal's. Glassy ones have 0.15 to 0.4 of it, and some lie between.", "The hybrid's gaps of these glasses can miss those of real films by about 2 eV either way. Silica's is 9.9 eV against a measured 8.9 (Afanas'ev and Stesmans, 2000), and MgO's barriers on GaN are 2.3 eV for holes and 0.1 for electrons, against a measured 1.2 and 2.8 (Supardan and colleagues, 2019)."], "quench_ps": 13.8, "partly_crystallised": false, "strongest_bragg_peak_of_the_cations": 0.321, "barriers_ev": {"electrons": -0.138, "holes": 2.296}, "r2scan_gap_at_one_k_point_ev": 1.601, "largest_force_left_ev_angstrom": 0.136, "structure_from_learned_potential": {"lattice_angstrom": [[9.228, 5.328, 0.0], [-9.228, 5.328, 0.0], [0.0, 0.0, 46.159]], "sites_fractional": [["Si", 0.0026, 0.5012, 0.5933], ["Si", 0.1619, 0.8328, 0.5948], ["Si", 0.0006, 0.9991, 0.595], ["Si", 0.1649, 0.3363, 0.5958], ["Si", 0.3368, 0.6693, 0.5934], ["Si", 0.3383, 0.1676, 0.5937], ["Si", 0.5049, 0.5032, 0.5933], ["Si", 0.6673, 0.8345, 0.5933], ["Si", 0.5007, 0.9979, 0.5945], ["Si", 0.6707, 0.3384, 0.5936], ["Si", 0.838, 0.6699, 0.5915], ["Si", 0.8384, 0.1744, 0.5955], ["C", 0.1688, 0.6695, 0.5807], ["C", 0.3332, 0.9984, 0.5811], ["C", 0.1687, 0.1686, 0.5823], ["C", 0.3349, 0.4999, 0.5812], ["C", 0.5021, 0.835, 0.5791], ["C", 0.5023, 0.3351, 0.5799], ["C", 0.6695, 0.6692, 0.5794], ["C", 0.8358, 0.0041, 0.5816], ["C", 0.6675, 0.1683, 0.5816], ["C", 0.8363, 0.5019, 0.5793], ["C", 0.0013, 0.8366, 0.579], ["C", 0.0022, 0.3354, 0.5794], ["Si", 0.167, 0.6674, 0.5396], ["Si", 0.3331, 0.9992, 0.5397], ["Si", 0.1667, 0.1671, 0.5401], ["Si", 0.3331, 0.4996, 0.5397], ["Si", 0.5003, 0.8338, 0.5389], ["Si", 0.5003, 0.3335, 0.5391], ["Si", 0.6669, 0.6672, 0.5389], ["Si", 0.8339, 0.0011, 0.54], ["Si", 0.6669, 0.1668, 0.5399], ["Si", 0.8338, 0.4999, 0.5388], ["Si", 0.0003, 0.8342, 0.5388], ["Si", 0.0003, 0.3334, 0.5393], ["C", 0.1667, 0.5, 0.5256], ["C", 0.3333, 0.8333, 0.5256], ["C", 0.1667, 1.0, 0.5256], ["C", 0.3333, 0.3333, 0.5256], ["C", 0.5, 0.6667, 0.5256], ["C", 0.5, 0.1667, 0.5256], ["C", 0.6667, 0.5, 0.5256], ["C", 0.8333, 0.8333, 0.5256], ["C", 0.6667, 1.0, 0.5256], ["C", 0.8333, 0.3333, 0.5256], ["C", 0.0, 0.6667, 0.5256], ["C", 0.0, 0.1667, 0.5256], ["Si", 0.1667, 0.5, 0.4846], ["Si", 0.3333, 0.8333, 0.4846], ["Si", 0.1667, 1.0, 0.4846], ["Si", 0.3333, 0.3333, 0.4846], ["Si", 0.5, 0.6667, 0.4846], ["Si", 0.5, 0.1667, 0.4846], ["Si", 0.6667, 0.5, 0.4846], ["Si", 0.8333, 0.8333, 0.4846], ["Si", 0.6667, 1.0, 0.4846], ["Si", 0.8333, 0.3333, 0.4846], ["Si", 0.0, 0.6667, 0.4846], ["Si", 0.0, 0.1667, 0.4846], ["C", 0.1667, 0.6667, 0.4709], ["C", 0.3333, 0.0, 0.4709], ["C", 0.1667, 0.1667, 0.4709], ["C", 0.3333, 0.5, 0.4709], ["C", 0.5, 0.8333, 0.4709], ["C", 0.5, 0.3333, 0.4709], ["C", 0.6667, 0.6667, 0.4709], ["C", 0.8333, 0.0, 0.4709], ["C", 0.6667, 0.1667, 0.4709], ["C", 0.8333, 0.5, 0.4709], ["C", 0.0, 0.8333, 0.4709], ["C", 0.0, 0.3333, 0.4709], ["Si", 0.1667, 0.6667, 0.43], ["Si", 0.3333, 0.0, 0.43], ["Si", 0.1667, 0.1667, 0.43], ["Si", 0.3333, 0.5, 0.43], ["Si", 0.5, 0.8333, 0.43], ["Si", 0.5, 0.3333, 0.43], ["Si", 0.6667, 0.6667, 0.43], ["Si", 0.8333, 0.0, 0.43], ["Si", 0.6667, 0.1667, 0.43], ["Si", 0.8333, 0.5, 0.43], ["Si", 0.0, 0.8333, 0.43], ["Si", 0.0, 0.3333, 0.43], ["C", 1.0, 0.5, 0.4165], ["C", 0.1667, 0.8333, 0.4165], ["C", 0.0, 0.0, 0.4165], ["C", 0.1667, 0.3333, 0.4165], ["C", 0.3333, 0.6667, 0.4165], ["C", 0.3333, 0.1667, 0.4165], ["C", 0.5, 0.5, 0.4165], ["C", 0.6667, 0.8333, 0.4165], ["C", 0.5, 1.0, 0.4165], ["C", 0.6667, 0.3333, 0.4165], ["C", 0.8333, 0.6667, 0.4165], ["C", 0.8333, 0.1667, 0.4165], ["Si", 1.0, 0.5, 0.3755], ["Si", 0.1667, 0.8333, 0.3755], ["Si", 0.0, 0.0, 0.3755], ["Si", 0.1667, 0.3333, 0.3755], ["Si", 0.3333, 0.6667, 0.3755], ["Si", 0.3333, 0.1667, 0.3755], ["Si", 0.5, 0.5, 0.3755], ["Si", 0.6667, 0.8333, 0.3755], ["Si", 0.5, 1.0, 0.3755], ["Si", 0.6667, 0.3333, 0.3755], ["Si", 0.8333, 0.6667, 0.3755], ["Si", 0.8333, 0.1667, 0.3755], ["C", 0.1667, 0.6667, 0.3618], ["C", 0.3333, 0.0, 0.3618], ["C", 0.1667, 0.1667, 0.3618], ["C", 0.3333, 0.5, 0.3618], ["C", 0.5, 0.8333, 0.3618], ["C", 0.5, 0.3333, 0.3618], ["C", 0.6667, 0.6667, 0.3618], ["C", 0.8333, 0.0, 0.3618], ["C", 0.6667, 0.1667, 0.3618], ["C", 0.8333, 0.5, 0.3618], ["C", 0.0, 0.8333, 0.3618], ["C", 0.0, 0.3333, 0.3618], ["H", 0.1667, 0.6667, 0.3387], ["H", 0.3333, 0.0, 0.3387], ["H", 0.1667, 0.1667, 0.3387], ["H", 0.3333, 0.5, 0.3387], ["H", 0.5, 0.8333, 0.3387], ["H", 0.5, 0.3333, 0.3387], ["H", 0.6667, 0.6667, 0.3387], ["H", 0.8333, 0.0, 0.3387], ["H", 0.6667, 0.1667, 0.3387], ["H", 0.8333, 0.5, 0.3387], ["H", 0.0, 0.8333, 0.3387], ["H", 0.0, 0.3333, 0.3387], ["Si", 0.9995, 0.5007, 0.0013], ["Si", 0.1689, 0.8357, 0.0006], ["Si", 0.0018, 0.0045, 0.9993], ["Si", 0.1643, 0.3327, 0.0001], ["Si", 0.3337, 0.6688, 0.0014], ["Si", 0.3363, 0.169, 0.9998], ["Si", 0.4995, 0.5031, 0.0011], ["Si", 0.6651, 0.8364, 0.0002], ["Si", 0.5023, 0.0018, 0.9999], ["Si", 0.6634, 0.3329, 0.9988], ["Si", 0.8338, 0.6693, 0.998], ["Si", 0.8319, 0.1662, 0.9998], ["C", 0.1662, 0.6676, 0.014], ["C", 0.3356, 0.0022, 0.0135], ["C", 0.1687, 0.1682, 0.0133], ["C", 0.3308, 0.5, 0.0139], ["C", 0.4995, 0.8354, 0.0144], ["C", 0.5004, 0.3361, 0.0136], ["C", 0.6684, 0.6701, 0.0131], ["C", 0.8337, 0.0009, 0.0135], ["C", 0.6674, 0.169, 0.0134], ["C", 0.8314, 0.5011, 0.0124], ["C", 0.0004, 0.8357, 0.0124], ["C", 0.9982, 0.333, 0.0137], ["Si", 0.1667, 0.6669, 0.0548], ["Si", 0.3339, 0.0005, 0.0544], ["Si", 0.1672, 0.1669, 0.0543], ["Si", 0.3327, 0.4996, 0.0547], ["Si", 0.5001, 0.834, 0.0548], ["Si", 0.5001, 0.3337, 0.0544], ["Si", 0.6675, 0.6675, 0.0543], ["Si", 0.8334, 0.0, 0.0544], ["Si", 0.6669, 0.1672, 0.0543], ["Si", 0.8324, 0.5, 0.054], ["Si", 0.9997, 0.8338, 0.054], ["Si", 0.9994, 0.3329, 0.0546], ["C", 0.1667, 0.5, 0.0681], ["C", 0.3333, 0.8333, 0.0681], ["C", 0.1667, 1.0, 0.0681], ["C", 0.3333, 0.3333, 0.0681], ["C", 0.5, 0.6667, 0.0681], ["C", 0.5, 0.1667, 0.0681], ["C", 0.6667, 0.5, 0.0681], ["C", 0.8333, 0.8333, 0.0681], ["C", 0.6667, 1.0, 0.0681], ["C", 0.8333, 0.3333, 0.0681], ["C", 0.0, 0.6667, 0.0681], ["C", 0.0, 0.1667, 0.0681], ["Si", 0.1667, 0.5, 0.1091], ["Si", 0.3333, 0.8333, 0.1091], ["Si", 0.1667, 1.0, 0.1091], ["Si", 0.3333, 0.3333, 0.1091], ["Si", 0.5, 0.6667, 0.1091], ["Si", 0.5, 0.1667, 0.1091], ["Si", 0.6667, 0.5, 0.1091], ["Si", 0.8333, 0.8333, 0.1091], ["Si", 0.6667, 1.0, 0.1091], ["Si", 0.8333, 0.3333, 0.1091], ["Si", 0.0, 0.6667, 0.1091], ["Si", 0.0, 0.1667, 0.1091], ["C", 0.1667, 0.6667, 0.1228], ["C", 0.3333, 0.0, 0.1228], ["C", 0.1667, 0.1667, 0.1228], ["C", 0.3333, 0.5, 0.1228], ["C", 0.5, 0.8333, 0.1228], ["C", 0.5, 0.3333, 0.1228], ["C", 0.6667, 0.6667, 0.1228], ["C", 0.8333, 0.0, 0.1228], ["C", 0.6667, 0.1667, 0.1228], ["C", 0.8333, 0.5, 0.1228], ["C", 0.0, 0.8333, 0.1228], ["C", 0.0, 0.3333, 0.1228], ["Si", 0.1667, 0.6667, 0.1637], ["Si", 0.3333, 0.0, 0.1637], ["Si", 0.1667, 0.1667, 0.1637], ["Si", 0.3333, 0.5, 0.1637], ["Si", 0.5, 0.8333, 0.1637], ["Si", 0.5, 0.3333, 0.1637], ["Si", 0.6667, 0.6667, 0.1637], ["Si", 0.8333, 0.0, 0.1637], ["Si", 0.6667, 0.1667, 0.1637], ["Si", 0.8333, 0.5, 0.1637], ["Si", 0.0, 0.8333, 0.1637], ["Si", 0.0, 0.3333, 0.1637], ["C", 1.0, 0.5, 0.1772], ["C", 0.1667, 0.8333, 0.1772], ["C", 0.0, 0.0, 0.1772], ["C", 0.1667, 0.3333, 0.1772], ["C", 0.3333, 0.6667, 0.1772], ["C", 0.3333, 0.1667, 0.1772], ["C", 0.5, 0.5, 0.1772], ["C", 0.6667, 0.8333, 0.1772], ["C", 0.5, 1.0, 0.1772], ["C", 0.6667, 0.3333, 0.1772], ["C", 0.8333, 0.6667, 0.1772], ["C", 0.8333, 0.1667, 0.1772], ["Si", 1.0, 0.5, 0.2182], ["Si", 0.1667, 0.8333, 0.2182], ["Si", 0.0, 0.0, 0.2182], ["Si", 0.1667, 0.3333, 0.2182], ["Si", 0.3333, 0.6667, 0.2182], ["Si", 0.3333, 0.1667, 0.2182], ["Si", 0.5, 0.5, 0.2182], ["Si", 0.6667, 0.8333, 0.2182], ["Si", 0.5, 1.0, 0.2182], ["Si", 0.6667, 0.3333, 0.2182], ["Si", 0.8333, 0.6667, 0.2182], ["Si", 0.8333, 0.1667, 0.2182], ["C", 0.1667, 0.6667, 0.2319], ["C", 0.3333, 0.0, 0.2319], ["C", 0.1667, 0.1667, 0.2319], ["C", 0.3333, 0.5, 0.2319], ["C", 0.5, 0.8333, 0.2319], ["C", 0.5, 0.3333, 0.2319], ["C", 0.6667, 0.6667, 0.2319], ["C", 0.8333, 0.0, 0.2319], ["C", 0.6667, 0.1667, 0.2319], ["C", 0.8333, 0.5, 0.2319], ["C", 0.0, 0.8333, 0.2319], ["C", 0.0, 0.3333, 0.2319], ["H", 0.1667, 0.6667, 0.255], ["H", 0.3333, 0.0, 0.255], ["H", 0.1667, 0.1667, 0.255], ["H", 0.3333, 0.5, 0.255], ["H", 0.5, 0.8333, 0.255], ["H", 0.5, 0.3333, 0.255], ["H", 0.6667, 0.6667, 0.255], ["H", 0.8333, 0.0, 0.255], ["H", 0.6667, 0.1667, 0.255], ["H", 0.8333, 0.5, 0.255], ["H", 0.0, 0.8333, 0.255], ["H", 0.0, 0.3333, 0.255], ["Ti", 0.839, 0.6821, 0.9221], ["O", 0.9238, 0.4572, 0.6821], ["O", 0.9971, 0.3267, 0.9164], ["O", 0.5073, 0.7712, 0.7792], ["O", 0.8433, 0.6692, 0.6273], ["O", 0.3469, 0.0185, 0.917], ["O", 0.4259, 0.0659, 0.6925], ["O", 0.9845, 0.1157, 0.7367], ["O", 0.7513, 0.8374, 0.7269], ["O", 0.9842, 0.1721, 0.8289], ["Nb", 0.5618, 0.9566, 0.7615], ["Ti", 0.6785, 0.5134, 0.649], ["O", 0.5023, 0.5539, 0.87], ["O", 0.1853, 0.9697, 0.7352], ["O", 0.6551, 0.6699, 0.9217], ["Ti", 0.9701, 0.5254, 0.7184], ["O", 0.3446, 0.5104, 0.9155], ["Nb", 0.993, 0.8377, 0.6576], ["O", 0.996, 0.9788, 0.6306], ["O", 0.7973, 0.6744, 0.677], ["O", 0.6368, 0.148, 0.918], ["O", 0.8296, 0.1526, 0.9641], ["O", 0.8522, 0.5179, 0.9139], ["Nb", 0.3044, 0.8931, 0.7168], ["O", 0.4665, 0.3182, 0.9082], ["Nb", 0.7254, 0.6554, 0.7181], ["O", 0.1729, 0.2106, 0.9093], ["O", 0.6588, 0.96, 0.6794], ["O", 0.4331, 0.8159, 0.7284], ["O", 0.2502, 0.1854, 0.6815], ["O", 0.6423, 0.3193, 0.9635], ["Nb", 0.8115, 0.026, 0.7049], ["O", 0.009, 0.0276, 0.9639], ["Nb", 0.4929, 0.1972, 0.9344], ["O", 0.2809, 0.5262, 0.7416], ["Nb", 0.0016, 0.3567, 0.6564], ["O", 0.1791, 0.8346, 0.9655], ["O", 0.3405, 0.7945, 0.6798], ["O", 0.1803, 0.4736, 0.6829], ["O", 0.6778, 0.3628, 0.629], ["O", 0.1316, 0.8278, 0.6296], ["Nb", 0.4169, 0.201, 0.6684], ["O", 0.8413, 0.0339, 0.9176], ["O", 0.9595, 0.9713, 0.6888], ["O", 0.5532, 0.5333, 0.7295], ["O", 0.9865, 0.389, 0.7386], ["Nb", 0.7752, 0.0721, 0.8322], ["O", 0.2999, 0.2653, 0.8494], ["Ti", 0.1102, 0.3213, 0.7482], ["O", 0.3525, 0.1714, 0.9644], ["O", 0.3469, 0.5135, 0.8176], ["O", 0.3449, 0.6702, 0.9658], ["O", 0.1317, 0.872, 0.6841], ["Nb", 0.3259, 0.6249, 0.7029], ["Nb", 0.4743, 0.6485, 0.9403], ["Nb", 0.1863, 0.3319, 0.8305], ["O", 0.7401, 0.1794, 0.854], ["O", 0.7104, 0.0655, 0.7354], ["O", 0.672, 0.0515, 0.7966], ["O", 0.1468, 0.3417, 0.6309], ["O", 0.4951, 0.5192, 0.9659], ["Nb", 0.026, 0.172, 0.9359], ["O", 0.3618, 0.1685, 0.6291], ["O", 0.6473, 0.8406, 0.9648], ["O", 0.0035, 0.5023, 0.9656], ["O", 0.2438, 0.2683, 0.7332], ["Nb", 0.5038, 0.8268, 0.6533], ["O", 0.1435, 0.3509, 0.7861], ["Nb", 0.3338, 0.3654, 0.8868], ["Nb", 0.6675, 0.0082, 0.935], ["O", 0.8556, 0.2023, 0.6304], ["Nb", 0.1314, 0.0879, 0.7162], ["O", 0.5326, 0.5115, 0.6289], ["O", 0.3554, 0.6814, 0.6283], ["O", 0.1689, 0.6708, 0.9142], ["O", 0.0217, 0.8354, 0.9178], ["Nb", 0.6485, 0.7353, 0.8801], ["Nb", 0.3224, 0.599, 0.783], ["O", 0.003, 0.4949, 0.6284], ["O", 0.2072, 0.6611, 0.7915], ["Ti", 0.1916, 0.85, 0.927], ["O", 0.9271, 0.2051, 0.6856], ["O", 0.1592, 0.6859, 0.7203], ["O", 0.5664, 0.3835, 0.6788], ["O", 0.8541, 0.594, 0.7328], ["O", 0.184, 0.4057, 0.8662], ["O", 0.6531, 0.8275, 0.6285], ["O", 0.5006, 0.981, 0.63], ["O", 0.5187, 0.0108, 0.9643], ["O", 0.5507, 0.8268, 0.9122], ["O", 0.6917, 0.8852, 0.8523], ["O", 0.837, 0.6716, 0.9626], ["O", 0.4879, 0.6669, 0.681], ["O", 0.8105, 0.7232, 0.8797], ["O", 0.145, 0.3187, 0.9648], ["Nb", 0.0076, 0.4969, 0.9257], ["O", 0.423, 0.0059, 0.7537]]}, "structure_after_r2scan": {"lattice_angstrom": [[9.228, 5.328, 0.0], [-9.228, 5.328, 0.0], [0.0, 0.0, 46.159]], "sites_fractional": [["Si", 0.0008, 0.4979, 0.5936], ["Si", 0.1608, 0.8303, 0.5945], ["Si", 0.9988, 0.9961, 0.5944], ["Si", 0.1632, 0.3327, 0.5954], ["Si", 0.335, 0.6666, 0.5931], ["Si", 0.3373, 0.1655, 0.5934], ["Si", 0.5033, 0.5008, 0.593], ["Si", 0.6656, 0.8319, 0.5931], ["Si", 0.4993, 0.9957, 0.5945], ["Si", 0.6694, 0.3365, 0.5931], ["Si", 0.8358, 0.6673, 0.5914], ["Si", 0.8359, 0.1704, 0.5948], ["C", 0.1669, 0.6667, 0.5809], ["C", 0.332, 0.9963, 0.581], ["C", 0.1675, 0.1659, 0.5822], ["C", 0.3332, 0.4976, 0.5811], ["C", 0.5006, 0.8329, 0.5791], ["C", 0.501, 0.3331, 0.5797], ["C", 0.6681, 0.6672, 0.5793], ["C", 0.8342, 0.0012, 0.5814], ["C", 0.6659, 0.1661, 0.5815], ["C", 0.8358, 0.5003, 0.5794], ["C", 1.0, 0.8339, 0.579], ["C", 0.0005, 0.3328, 0.5794], ["Si", 0.1666, 0.6668, 0.5395], ["Si", 0.3329, 0.9987, 0.5396], ["Si", 0.1665, 0.1666, 0.54], ["Si", 0.333, 0.4991, 0.5396], ["Si", 0.5, 0.8335, 0.5389], ["Si", 0.5001, 0.3332, 0.539], ["Si", 0.6667, 0.6669, 0.5388], ["Si", 0.8336, 0.0005, 0.5398], ["Si", 0.6665, 0.1664, 0.5398], ["Si", 0.834, 0.4998, 0.5388], ["Si", 0.0001, 0.8336, 0.5387], ["Si", 0.0001, 0.3331, 0.5392], ["C", 0.1667, 0.5, 0.5256], ["C", 0.3333, 0.8333, 0.5256], ["C", 0.1667, 1.0, 0.5256], ["C", 0.3333, 0.3333, 0.5256], ["C", 0.5, 0.6667, 0.5256], ["C", 0.5, 0.1667, 0.5256], ["C", 0.6667, 0.5, 0.5256], ["C", 0.8333, 0.8333, 0.5256], ["C", 0.6667, 1.0, 0.5256], ["C", 0.8333, 0.3333, 0.5256], ["C", 0.0, 0.6667, 0.5256], ["C", 0.0, 0.1667, 0.5256], ["Si", 0.1667, 0.5, 0.4846], ["Si", 0.3333, 0.8333, 0.4846], ["Si", 0.1667, 1.0, 0.4846], ["Si", 0.3333, 0.3333, 0.4846], ["Si", 0.5, 0.6667, 0.4846], ["Si", 0.5, 0.1667, 0.4846], ["Si", 0.6667, 0.5, 0.4846], ["Si", 0.8333, 0.8333, 0.4846], ["Si", 0.6667, 1.0, 0.4846], ["Si", 0.8333, 0.3333, 0.4846], ["Si", 0.0, 0.6667, 0.4846], ["Si", 0.0, 0.1667, 0.4846], ["C", 0.1667, 0.6667, 0.4709], ["C", 0.3333, 0.0, 0.4709], ["C", 0.1667, 0.1667, 0.4709], ["C", 0.3333, 0.5, 0.4709], ["C", 0.5, 0.8333, 0.4709], ["C", 0.5, 0.3333, 0.4709], ["C", 0.6667, 0.6667, 0.4709], ["C", 0.8333, 0.0, 0.4709], ["C", 0.6667, 0.1667, 0.4709], ["C", 0.8333, 0.5, 0.4709], ["C", 0.0, 0.8333, 0.4709], ["C", 0.0, 0.3333, 0.4709], ["Si", 0.1667, 0.6667, 0.43], ["Si", 0.3333, 0.0, 0.43], ["Si", 0.1667, 0.1667, 0.43], ["Si", 0.3333, 0.5, 0.43], ["Si", 0.5, 0.8333, 0.43], ["Si", 0.5, 0.3333, 0.43], ["Si", 0.6667, 0.6667, 0.43], ["Si", 0.8333, 0.0, 0.43], ["Si", 0.6667, 0.1667, 0.43], ["Si", 0.8333, 0.5, 0.43], ["Si", 0.0, 0.8333, 0.43], ["Si", 0.0, 0.3333, 0.43], ["C", 1.0, 0.5, 0.4165], ["C", 0.1667, 0.8333, 0.4165], ["C", 0.0, 0.0, 0.4165], ["C", 0.1667, 0.3333, 0.4165], ["C", 0.3333, 0.6667, 0.4165], ["C", 0.3333, 0.1667, 0.4165], ["C", 0.5, 0.5, 0.4165], ["C", 0.6667, 0.8333, 0.4165], ["C", 0.5, 1.0, 0.4165], ["C", 0.6667, 0.3333, 0.4165], ["C", 0.8333, 0.6667, 0.4165], ["C", 0.8333, 0.1667, 0.4165], ["Si", 1.0, 0.5, 0.3755], ["Si", 0.1667, 0.8333, 0.3755], ["Si", 0.0, 0.0, 0.3755], ["Si", 0.1667, 0.3333, 0.3755], ["Si", 0.3333, 0.6667, 0.3755], ["Si", 0.3333, 0.1667, 0.3755], ["Si", 0.5, 0.5, 0.3755], ["Si", 0.6667, 0.8333, 0.3755], ["Si", 0.5, 1.0, 0.3755], ["Si", 0.6667, 0.3333, 0.3755], ["Si", 0.8333, 0.6667, 0.3755], ["Si", 0.8333, 0.1667, 0.3755], ["C", 0.1667, 0.6667, 0.3618], ["C", 0.3333, 0.0, 0.3618], ["C", 0.1667, 0.1667, 0.3618], ["C", 0.3333, 0.5, 0.3618], ["C", 0.5, 0.8333, 0.3618], ["C", 0.5, 0.3333, 0.3618], ["C", 0.6667, 0.6667, 0.3618], ["C", 0.8333, 0.0, 0.3618], ["C", 0.6667, 0.1667, 0.3618], ["C", 0.8333, 0.5, 0.3618], ["C", 0.0, 0.8333, 0.3618], ["C", 0.0, 0.3333, 0.3618], ["H", 0.1667, 0.6667, 0.3387], ["H", 0.3333, 0.0, 0.3387], ["H", 0.1667, 0.1667, 0.3387], ["H", 0.3333, 0.5, 0.3387], ["H", 0.5, 0.8333, 0.3387], ["H", 0.5, 0.3333, 0.3387], ["H", 0.6667, 0.6667, 0.3387], ["H", 0.8333, 0.0, 0.3387], ["H", 0.6667, 0.1667, 0.3387], ["H", 0.8333, 0.5, 0.3387], ["H", 0.0, 0.8333, 0.3387], ["H", 0.0, 0.3333, 0.3387], ["Si", 0.9984, 0.4993, 0.0011], ["Si", 0.1677, 0.834, 0.0005], ["Si", 0.0007, 0.0027, 0.9994], ["Si", 0.1632, 0.3313, 0.0001], ["Si", 0.3324, 0.6672, 0.0016], ["Si", 0.3349, 0.1671, 0.9998], ["Si", 0.4986, 0.5012, 0.0013], ["Si", 0.6638, 0.8342, 0.0004], ["Si", 0.5012, 0.0, 1.0], ["Si", 0.6623, 0.3311, 0.9987], ["Si", 0.8328, 0.6678, 0.9982], ["Si", 0.8307, 0.1644, 1.0], ["C", 0.1651, 0.6662, 0.0139], ["C", 0.3344, 0.0005, 0.0134], ["C", 0.1678, 0.1669, 0.0133], ["C", 0.3299, 0.4984, 0.0139], ["C", 0.4985, 0.8338, 0.0145], ["C", 0.4994, 0.3345, 0.0135], ["C", 0.6674, 0.6684, 0.0132], ["C", 0.8328, 0.9992, 0.0135], ["C", 0.6664, 0.1676, 0.0134], ["C", 0.8304, 0.4995, 0.0123], ["C", 0.9996, 0.8344, 0.0124], ["C", 0.9973, 0.3319, 0.0136], ["Si", 0.1665, 0.6666, 0.0548], ["Si", 0.3337, 0.0002, 0.0544], ["Si", 0.1671, 0.1666, 0.0543], ["Si", 0.3323, 0.4992, 0.0547], ["Si", 0.4998, 0.8337, 0.0549], ["Si", 0.4999, 0.3333, 0.0544], ["Si", 0.6674, 0.6673, 0.0543], ["Si", 0.8331, 0.9996, 0.0544], ["Si", 0.6667, 0.167, 0.0543], ["Si", 0.8321, 0.4996, 0.054], ["Si", 0.9996, 0.8336, 0.054], ["Si", 0.9992, 0.3327, 0.0545], ["C", 0.1667, 0.5, 0.0681], ["C", 0.3333, 0.8333, 0.0681], ["C", 0.1667, 1.0, 0.0681], ["C", 0.3333, 0.3333, 0.0681], ["C", 0.5, 0.6667, 0.0681], ["C", 0.5, 0.1667, 0.0681], ["C", 0.6667, 0.5, 0.0681], ["C", 0.8333, 0.8333, 0.0681], ["C", 0.6667, 1.0, 0.0681], ["C", 0.8333, 0.3333, 0.0681], ["C", 0.0, 0.6667, 0.0681], ["C", 0.0, 0.1667, 0.0681], ["Si", 0.1667, 0.5, 0.1091], ["Si", 0.3333, 0.8333, 0.1091], ["Si", 0.1667, 1.0, 0.1091], ["Si", 0.3333, 0.3333, 0.1091], ["Si", 0.5, 0.6667, 0.1091], ["Si", 0.5, 0.1667, 0.1091], ["Si", 0.6667, 0.5, 0.1091], ["Si", 0.8333, 0.8333, 0.1091], ["Si", 0.6667, 1.0, 0.1091], ["Si", 0.8333, 0.3333, 0.1091], ["Si", 0.0, 0.6667, 0.1091], ["Si", 0.0, 0.1667, 0.1091], ["C", 0.1667, 0.6667, 0.1228], ["C", 0.3333, 0.0, 0.1228], ["C", 0.1667, 0.1667, 0.1228], ["C", 0.3333, 0.5, 0.1228], ["C", 0.5, 0.8333, 0.1228], ["C", 0.5, 0.3333, 0.1228], ["C", 0.6667, 0.6667, 0.1228], ["C", 0.8333, 0.0, 0.1228], ["C", 0.6667, 0.1667, 0.1228], ["C", 0.8333, 0.5, 0.1228], ["C", 0.0, 0.8333, 0.1228], ["C", 0.0, 0.3333, 0.1228], ["Si", 0.1667, 0.6667, 0.1637], ["Si", 0.3333, 0.0, 0.1637], ["Si", 0.1667, 0.1667, 0.1637], ["Si", 0.3333, 0.5, 0.1637], ["Si", 0.5, 0.8333, 0.1637], ["Si", 0.5, 0.3333, 0.1637], ["Si", 0.6667, 0.6667, 0.1637], ["Si", 0.8333, 0.0, 0.1637], ["Si", 0.6667, 0.1667, 0.1637], ["Si", 0.8333, 0.5, 0.1637], ["Si", 0.0, 0.8333, 0.1637], ["Si", 0.0, 0.3333, 0.1637], ["C", 1.0, 0.5, 0.1772], ["C", 0.1667, 0.8333, 0.1772], ["C", 0.0, 0.0, 0.1772], ["C", 0.1667, 0.3333, 0.1772], ["C", 0.3333, 0.6667, 0.1772], ["C", 0.3333, 0.1667, 0.1772], ["C", 0.5, 0.5, 0.1772], ["C", 0.6667, 0.8333, 0.1772], ["C", 0.5, 1.0, 0.1772], ["C", 0.6667, 0.3333, 0.1772], ["C", 0.8333, 0.6667, 0.1772], ["C", 0.8333, 0.1667, 0.1772], ["Si", 1.0, 0.5, 0.2182], ["Si", 0.1667, 0.8333, 0.2182], ["Si", 0.0, 0.0, 0.2182], ["Si", 0.1667, 0.3333, 0.2182], ["Si", 0.3333, 0.6667, 0.2182], ["Si", 0.3333, 0.1667, 0.2182], ["Si", 0.5, 0.5, 0.2182], ["Si", 0.6667, 0.8333, 0.2182], ["Si", 0.5, 1.0, 0.2182], ["Si", 0.6667, 0.3333, 0.2182], ["Si", 0.8333, 0.6667, 0.2182], ["Si", 0.8333, 0.1667, 0.2182], ["C", 0.1667, 0.6667, 0.2319], ["C", 0.3333, 0.0, 0.2319], ["C", 0.1667, 0.1667, 0.2319], ["C", 0.3333, 0.5, 0.2319], ["C", 0.5, 0.8333, 0.2319], ["C", 0.5, 0.3333, 0.2319], ["C", 0.6667, 0.6667, 0.2319], ["C", 0.8333, 0.0, 0.2319], ["C", 0.6667, 0.1667, 0.2319], ["C", 0.8333, 0.5, 0.2319], ["C", 0.0, 0.8333, 0.2319], ["C", 0.0, 0.3333, 0.2319], ["H", 0.1667, 0.6667, 0.255], ["H", 0.3333, 0.0, 0.255], ["H", 0.1667, 0.1667, 0.255], ["H", 0.3333, 0.5, 0.255], ["H", 0.5, 0.8333, 0.255], ["H", 0.5, 0.3333, 0.255], ["H", 0.6667, 0.6667, 0.255], ["H", 0.8333, 0.0, 0.255], ["H", 0.6667, 0.1667, 0.255], ["H", 0.8333, 0.5, 0.255], ["H", 0.0, 0.8333, 0.255], ["H", 0.0, 0.3333, 0.255], ["Ti", 0.8363, 0.6805, 0.9225], ["O", 0.9158, 0.4345, 0.6829], ["O", 0.9933, 0.3229, 0.9169], ["O", 0.4939, 0.7516, 0.7805], ["O", 0.838, 0.6672, 0.6273], ["O", 0.3456, 0.0131, 0.9171], ["O", 0.4168, 0.0564, 0.6942], ["O", 0.99, 0.0971, 0.7348], ["O", 0.7609, 0.8237, 0.7271], ["O", 0.9701, 0.1821, 0.8296], ["Nb", 0.5533, 0.9385, 0.7621], ["Ti", 0.672, 0.5051, 0.649], ["O", 0.4973, 0.5501, 0.8697], ["O", 0.1682, 0.9334, 0.7364], ["O", 0.6506, 0.663, 0.9215], ["Ti", 0.9739, 0.5002, 0.719], ["O", 0.3446, 0.5075, 0.9159], ["Nb", 0.9895, 0.8324, 0.6562], ["O", 0.9915, 0.9729, 0.6302], ["O", 0.7991, 0.6589, 0.6779], ["O", 0.6346, 0.1431, 0.9181], ["O", 0.8273, 0.1499, 0.9643], ["O", 0.8484, 0.5165, 0.9139], ["Nb", 0.3025, 0.8806, 0.7173], ["O", 0.4621, 0.3113, 0.9082], ["Nb", 0.7409, 0.6424, 0.7193], ["O", 0.1713, 0.205, 0.9099], ["O", 0.6533, 0.943, 0.6806], ["O", 0.4263, 0.7979, 0.7293], ["O", 0.237, 0.1731, 0.6796], ["O", 0.6406, 0.3167, 0.9632], ["Nb", 0.8091, 0.0112, 0.7053], ["O", 0.0082, 0.024, 0.9638], ["Nb", 0.4896, 0.1934, 0.9346], ["O", 0.2876, 0.506, 0.74], ["Nb", 0.995, 0.3421, 0.6556], ["O", 0.1767, 0.8318, 0.9654], ["O", 0.3413, 0.79, 0.68], ["O", 0.1746, 0.4589, 0.6824], ["O", 0.6794, 0.3624, 0.6286], ["O", 0.1285, 0.8227, 0.6296], ["Nb", 0.4058, 0.1874, 0.6683], ["O", 0.8402, 0.0307, 0.9178], ["O", 0.9497, 0.9541, 0.6869], ["O", 0.5651, 0.5209, 0.7281], ["O", 0.9978, 0.3647, 0.7386], ["Nb", 0.7595, 0.0697, 0.8332], ["O", 0.301, 0.2732, 0.8474], ["Ti", 0.1254, 0.2981, 0.7467], ["O", 0.35, 0.1684, 0.9643], ["O", 0.2876, 0.5265, 0.8215], ["O", 0.3422, 0.6673, 0.9659], ["O", 0.1339, 0.8819, 0.6843], ["Nb", 0.3207, 0.6103, 0.702], ["Nb", 0.4716, 0.6444, 0.9411], ["Nb", 0.1729, 0.3286, 0.831], ["O", 0.714, 0.1743, 0.8533], ["O", 0.7078, 0.0439, 0.7372], ["O", 0.6558, 0.0337, 0.7976], ["O", 0.1423, 0.3326, 0.6306], ["O", 0.4943, 0.5159, 0.966], ["Nb", 0.0265, 0.1697, 0.9363], ["O", 0.3609, 0.1651, 0.6287], ["O", 0.6459, 0.8358, 0.9649], ["O", 0.0012, 0.5003, 0.9654], ["O", 0.2491, 0.2338, 0.7322], ["Nb", 0.4997, 0.8206, 0.6527], ["O", 0.1678, 0.3334, 0.7852], ["Nb", 0.3307, 0.3644, 0.886], ["Nb", 0.6676, 0.0061, 0.9356], ["O", 0.8495, 0.193, 0.63], ["Nb", 0.1268, 0.0546, 0.714], ["O", 0.5307, 0.5084, 0.6285], ["O", 0.3505, 0.6767, 0.6282], ["O", 0.1663, 0.6671, 0.9145], ["O", 0.0194, 0.8348, 0.9178], ["Nb", 0.6435, 0.7342, 0.8807], ["Nb", 0.3053, 0.5851, 0.781], ["O", 1.0, 0.4867, 0.6288], ["O", 0.1902, 0.6523, 0.7797], ["Ti", 0.1879, 0.8461, 0.9269], ["O", 0.9201, 0.1871, 0.6851], ["O", 0.157, 0.6667, 0.7176], ["O", 0.5536, 0.3698, 0.6777], ["O", 0.8601, 0.568, 0.7342], ["O", 0.1762, 0.3918, 0.8694], ["O", 0.6505, 0.8243, 0.6284], ["O", 0.4981, 0.9769, 0.6301], ["O", 0.517, 0.0066, 0.9644], ["O", 0.5488, 0.8233, 0.9128], ["O", 0.686, 0.8881, 0.854], ["O", 0.835, 0.6703, 0.9627], ["O", 0.4785, 0.653, 0.6791], ["O", 0.8075, 0.7277, 0.8797], ["O", 0.1451, 0.3174, 0.9647], ["Nb", 0.0035, 0.4939, 0.9256], ["O", 0.4208, 0.9955, 0.7531]]}, "definitions": "The barrier for holes is the channel's valence edge less the insulator's, and that for electrons is the insulator's conduction edge less the channel's. By our own rule, the glass's valence edge passes over one filled level for every 20 anions, which in oxides usually puts it 0.2 to 0.7 eV under the highest, and with nitrogen can put it further. Its conduction edge passes over up to as many empty levels that are spread over fewer than ten atoms.", "run_times": ["r²SCAN and HSE06 on the channel's crystal (8 atoms): 8 s on 16 vCPUs (Intel Xeon).", "melt, quench and vibrations of the glass with PET-MAD, 6 runs (102 atoms): 1,759 to 2,333 s each on 4 vCPUs (AMD EPYC).", "r²SCAN relaxation of the glass in the DFT code, 6 runs (102 atoms): 398 to 823 s each on 16 vCPUs (AMD EPYC).", "levels of the glass in the DFT code, once with HSE06 and twice with dielectric-dependent PBE0, 6 runs (102 atoms): 441 to 710 s each on 16 vCPUs (AMD EPYC).", "melt and quench of the insulator on the channel with PET-MAD, 10 runs (265 atoms): 672 to 1,537 s each on 16 vCPUs (AMD EPYC, Intel Xeon).", "r²SCAN relaxation of the stack in the DFT code, 10 runs (361 atoms): 306 to 765 s each on 16 vCPUs (Intel Xeon)."]}